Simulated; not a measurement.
{"formula": "C28H32Br2CuN8O2", "space_group": "P-1", "property": "effective masses", "method": {"name": "r²SCAN+rVV10 without spin–orbit coupling or phonons, as the bare bands' conductivity masses, averaged over each edge's carriers at 300 K", "program": "The DFT code and BoltzTraP2 26.3.1", "known_error": "We have no test on magnets or on bands as narrow as its electrons' and holes', whose masses depend strongly on the functional, and whose real carriers often hop as small polarons."}, "notes": ["A carrier's mass is the harmonic mean over directions.", "The distance to the next band is the least at one k-point, among the states within 0.1 eV of the edge.", "A density-of-states mass is that of one band with both spins which would hold as many carriers.", "The moments are held in their order, which a real crystal may have lost at 300 K. Another order, even of nearly the same energy, can halve or double a heavy mass.", "Values are capped at 50 mₑ. A heavier mass is only rough, and the interpolation's noise can make it far too light.", "Coordinates of k are in the reciprocal axes of the conventional cell.", "The remaining notes are on the crystal's structure and ground state.", "Without a U, the gap in r²SCAN+rVV10 of a compound with moments on an open d shell can be several times too narrow.", "r²SCAN+rVV10 can choose the wrong magnetic order, or give one to a crystal that really has none."], "caution": "Some of these results are doubtful; see the notes after them.", "values": {"electron_mass_mₑ": "over 50", "electron_masses_by_direction_mₑ": {"along [1−10]": "over 50", "at 13° from c": "over 50", "at 13° from [110]": "over 50"}, "electron_density_of_states_mass_mₑ": 13, "effective_density_of_conduction_states_at_300_K_per_cm3": 1.1e+21, "conduction_bottom_at": "zone-boundary point k = (0.5, 0.5, 0)", "distance_to_the_next_conduction_band_of_its_spin_eV": 1.75, "distance_to_the_conduction_bottom_of_the_other_spin_eV": 1.75, "hole_mass_mₑ": "over 50", "hole_masses_by_direction_mₑ": {"at 7° from c": "over 50", "at 17° from [1−10]": "over 50", "at 26° from [110]": "over 50"}, "hole_density_of_states_mass_mₑ": 18, "effective_density_of_valence_states_at_300_K_per_cm3": 1.9e+21, "valence_top_at": "zone-boundary point k = (0, 0.5, 0)", "distance_to_the_next_valence_band_of_its_spin_eV": 0.25, "distance_to_the_valence_top_of_the_other_spin_eV": 0.0}, "structure": {"cell": {"a": 8.487, "b": 8.713, "c": 10.769, "alpha": 74.49, "beta": 68.17, "gamma": 81.01}, "sites": [["N", "2i", 0.0856, 0.9722, 0.8041], ["N", "2i", 0.1112, 0.7879, 0.0569], ["N", "2i", 0.2682, 0.9024, 0.6182], ["N", "2i", 0.2901, 0.6034, 0.1218], ["H", "2i", 0.0537, 0.3689, 0.9508], ["H", "2i", 0.079, 0.874, 0.2951], ["H", "2i", 0.0906, 0.3761, 0.6442], ["H", "2i", 0.1536, 0.0373, 0.4723], ["H", "2i", 0.1752, 0.396, 0.1328], ["H", "2i", 0.1809, 0.5941, 0.7037], ["H", "2i", 0.2015, 0.345, 0.4037], ["H", "2i", 0.3045, 0.8135, 0.8107], ["H", "2i", 0.2948, 0.1306, 0.0185], ["H", "2i", 0.3227, 0.8503, 0.0932], ["H", "2i", 0.3636, 0.0635, 0.8894], ["H", "2i", 0.4472, 0.4086, 0.1703], ["H", "2i", 0.4716, 0.9023, 0.4361], ["H", "2i", 0.4638, 0.4021, 0.8791], ["H", "2i", 0.5075, 0.7426, 0.2853], ["H", "2i", 0.4992, 0.7734, 0.5855], ["Cu", "1a", 0, 0, 0], ["C", "2i", 0.0346, 0.0481, 0.6942], ["C", "2i", 0.0597, 0.6411, 0.0683], ["C", "2i", 0.1466, 1.0051, 0.5781], ["C", "2i", 0.1701, 0.5248, 0.1095], ["C", "2i", 0.1808, 0.4572, 0.565], ["C", "2i", 0.2266, 0.8847, 0.7542], ["C", "2i", 0.2327, 0.5796, 0.5986], ["C", "2i", 0.2502, 0.7611, 0.0898], ["C", "2i", 0.2438, 0.4391, 0.4304], ["C", "2i", 0.3504, 0.6834, 0.4981], ["C", "2i", 0.3617, 0.5423, 0.3292], ["C", "2i", 0.409, 0.8173, 0.5312], ["C", "2i", 0.4152, 0.6629, 0.3641], ["C", "2i", 0.4222, 0.5321, 0.1811], ["O", "2i", 0.2689, 0.13, 0.9372], ["Br", "2i", 0.3843, 0.1045, 0.1986]], "relaxed_in": "r²SCAN+rVV10", "starting_structure": "a measured one from the Crystallography Open Database"}, "ground_state": {"method": "r²SCAN+rVV10", "program": "dft", "energy_above_hull_meV_per_atom": 187, "magnetic_order": "ferromagnetic", "kind_of_order_is_decided_in_this_method": false}, "notes_on_the_results": {"notes": ["Electrons, whose edge lies at the zone-boundary point k = (0.5, 0.5, 0): 150 mₑ along [1−10], 5900 at 13° from c and 9300 at 13° from [110], with a harmonic mean of 440. Their density-of-states mass, that of one band with both spins which would hold as many carriers as all their valleys do, is 12.6 mₑ. At the edge's own wavevector, the next band of its spin lies 1.79 eV higher. Among the states within 0.1 eV of the edge, that vertical distance falls to about 1.75 eV. The other spin's edge lies about 1.75 eV higher.", "The valence band comes within 0.02 eV of its top at the zone-boundary point k = (0.5, 0.5, 0) too.", "Holes, whose edge lies at the zone-boundary point k = (0, 0.5, 0): 140 mₑ at 7° from c, 470 at 17° from [1−10] and 710 at 26° from [110], with a harmonic mean of 280. Their band comes within 0.02 eV of that edge at the zone-boundary point k = (0.5, 0.5, 0), where the gap counts as direct. Their density-of-states mass, that of one band with both spins which would hold as many carriers as all their valleys do, is 17.9 mₑ. At the edge's own wavevector, the next band of its spin lies 0.36 eV lower. Among the states within 0.1 eV of the edge, that vertical distance falls to about 0.25 eV. The other spin's edge lies at about the same level.", "The gap of these bands, 2.08 eV, is well under HSE06's, 3.98, but HSE06 can overstate the gaps of such compounds, so either may be the nearer.", "The remaining notes are on the crystal's structure and ground state.", "The magnetic order is undecided, since the lowest states are too close to rank with confidence. The spins lie 8.5 Å or more apart and hardly couple, so they would be paramagnetic at all but the lowest temperatures."]}, "run_times": {"this_property": ["r²SCAN+rVV10 single point with band energies, 4 runs (73 atoms, 96 k-points, spin-polarised): from 89 s (bands at 42 k-points) to 5.7 min (bands at 320 k-points) on 16 vCPUs (AMD EPYC), summing to 13 min.", "BoltzTraP2, band interpolation and Boltzmann transport (73 atoms, 8 bands, 42 irreducible k-points): 3 s on 4 vCPUs (AMD EPYC).", "Together these used 3.5 vCPU-hours."]}}